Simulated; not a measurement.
{"material": "amorphous SiO₂/largely crystalline HfO₂ with an oxide layer of 75% Sr and 25% V", "family": "dipole layers between amorphous silica and largely crystalline hafnia", "design": {"dopant": "V", "codopant": "Sr", "share": 75}, "added_cations_1e14_per_cm2": {"Sr": 5.44, "V": 1.81}, "method": "Learned potentials made this structure. NEP89 quenched the two films, and PET-MAD relaxed them, and then, with every mass set to 25 u, melted the middle of the stack at 5000 K, held it at 3200 K for 4.5 ps, cooled it to 1400 K in 9 ps and then to 100 K, and relaxed it. r²SCAN at 500 eV (PAW, Γ point, dipole correction) then relaxed it for up to 12 steps, towards 0.12 eV/Å. Atoms tagged 0 stayed where the potentials put them, and those tagged 2 moved as one body. The undoped stacks' and crystalline oxides' values were calculated beforehand in the DFT code, with the same PAW files. A threshold shift is the vacuum step of a blank, which is the same stack with a layer of HfO₂, less this stack's.", "check_against_measurements": "This method missed its check: for six elements, differences between mean shifts were 0.32 V off, where 0.25 was allowed and predicting no change gives 0.44. That supports a large change's direction, and not its size. The other quantities are unchecked. Measured with Sr alone, in other stacks: the most negative of five caps of unknown dose (Kirsch et al., Applied Physics Letters, 2008), whose shifts were 0.25 to 0.6 V in size (Sivasubramani et al., VLSI Symposium 2007). No measured shift was compared for V.", "limits": "There is no silicon channel, gate metal or fixed charge, and the layer was put at the interface by hand. The potentials have no explicit long-range electrostatics. PET-MAD's energies favour large dipoles more than r²SCAN's do, so it probably exaggerates differences between layers. The slab's free faces can set its gap. The melt's height is fixed by an assumed volume for each oxide, which the added thickness mostly repeats.", "note": "This is one small glass. Its step scatters from glass to glass by 0.6 to 1.2 V, depending on the layer, so only the mean of many is a prediction. A state's shares are as the DFT code divides it among the atoms, and another division would give other shares.", "zero_of_the_shifts": "The blank only adds HfO₂ to HfO₂, which should shift nothing, yet its vacuum step lies 0.26 ± 0.05 V from that of the stack with no layer, for an unknown cause. So the zero of these shifts is unsure by about that much, and those from the blank were mostly more negative than the measured ones.", "threshold_shift_of_all_cells_V": {"mean": -0.966, "standard_error": 0.083, "cells": 128, "mean_from_the_stack_with_no_layer": -0.702}, "r2SCAN": {"vacuum_step_hafnia_less_silica_eV": 0.418, "slab_gap_eV": 1.238, "highest_filled_state_shares": {"Si": 0.0, "O": 0.94, "Hf": 0.04, "Sr": 0.02, "V": 0.0}, "lowest_empty_state_shares": {"Si": 0.02, "O": 0.26, "Hf": 0.0, "Sr": 0.0, "V": 0.72}, "threshold_shift_V": -2.023, "largest_force_left_eV_per_angstrom": 0.238, "dopants": {"Sr": {"effective_coordination_number": 5.19, "oxygen_bond_angstrom": 2.532, "share_of_its_oxygens_on_Si": 0.48, "share_of_its_oxygens_on_Hf": 0.48}, "V": {"effective_coordination_number": 4.11, "oxygen_bond_angstrom": 1.735, "share_of_its_oxygens_on_Si": 0.56, "share_of_its_oxygens_on_Hf": 0.11}}, "Si_O_Si_bridges": 42, "oxygens_on_one_Si": 12, "O_O_bonds": 0}, "structure_from_the_learned_potentials": {"cell_angstrom": [10.5, 10.5, 30.0], "elements": "Si Si O O Si O O Si O Si Si Si O O O O Si Si O O O O Si O O O O O Si O Si O O O O O Si O Si O Si O O O O O O O O O Si O Si Si Si Si O Si O O O O O Si Si O O O O O O Si O Hf O Hf O O O O O O O O O Hf O Hf Hf O O O O O O Hf Hf O Hf Hf O O O O O O Hf Hf O Hf Hf Hf O O Hf O Hf O O Hf O Hf O O Hf Hf O Hf O O O O O O Hf O O O O Hf O Hf O O O Sr V O O Sr O O O Sr O O Sr Sr Sr O O O V", "tags": "0110000100011010001011010101101001010110101110000001011100011110110101012221211111212112122112121111211222211121222122222222121122211122112211111111111111111111111", "positions_angstrom": [[4.136, 7.156, 6.603], [3.039, 9.226, 14.717], [7.622, 2.642, 11.363], [8.192, 3.64, 8.922], [0.783, 10.255, 6.255], [3.46, 0.611, 9.288], [5.888, 6.121, 8.822], [2.794, 6.61, 10.929], [10.328, 5.417, 8.2], [1.398, 2.364, 6.749], [1.23, 7.497, 6.175], [7.259, 4.845, 14.578], [8.502, 8.252, 15.031], [1.045, 3.868, 6.325], [2.679, 2.814, 10.403], [9.166, 0.664, 9.121], [3.33, 0.616, 7.68], [4.938, 7.411, 9.219], [2.922, 7.56, 14.717], [4.761, 0.127, 7.141], [5.737, 1.407, 12.825], [2.307, 7.374, 12.254], [5.347, 4.935, 7.8], [3.258, 0.874, 11.986], [4.253, 4.158, 8.709], [5.397, 7.721, 17.175], [7.31, 9.97, 7.356], [7.964, 3.827, 15.662], [4.69, 9.167, 17.276], [4.71, 5.647, 6.484], [8.588, 3.583, 10.472], [0.608, 2.029, 8.13], [0.932, 1.259, 5.62], [1.081, 0.784, 10.436], [3.703, 7.352, 8.162], [3.281, 5.075, 11.177], [5.804, 9.42, 7.425], [5.183, 3.356, 11.122], [9.096, 7.2, 14.021], [8.168, 1.87, 6.975], [10.461, 1.551, 9.536], [9.794, 10.191, 6.852], [3.421, 9.429, 16.31], [4.315, 9.841, 13.857], [1.619, 6.51, 9.859], [0.265, 6.257, 5.731], [1.03, 7.616, 7.804], [5.348, 8.243, 6.357], [2.071, 10.156, 7.274], [5.714, 8.797, 8.928], [7.937, 3.423, 7.348], [10.05, 2.816, 10.512], [8.584, 0.428, 7.599], [2.658, 1.181, 10.545], [3.913, 3.881, 10.285], [9.588, 6.34, 11.48], [6.418, 3.913, 7.171], [10.377, 4.962, 6.638], [2.784, 7.264, 5.747], [4.204, 7.38, 10.63], [5.537, 0.038, 17.194], [8.975, 7.512, 12.428], [6.562, 3.85, 13.45], [0.256, 6.779, 8.969], [4.224, 0.894, 13.33], [6.263, 5.817, 15.29], [2.973, 2.084, 7.051], [9.67, 7.19, 10.051], [0.846, 8.879, 5.404], [8.637, 5.054, 11.112], [8.918, 4.305, 6.393], [6.261, 2.828, 12.222], [3.452, 0.304, 24.532], [10.072, 7.302, 23.068], [5.938, 2.053, 22.768], [8.304, 5.514, 20.455], [5.936, 5.552, 22.775], [4.475, 7.372, 20.935], [7.235, 7.248, 20.763], [7.212, 3.812, 20.579], [6.849, 5.631, 18.824], [1.918, 3.865, 20.673], [0.687, 9.05, 22.776], [9.772, 7.297, 20.978], [0.684, 5.553, 22.781], [0.45, 7.28, 19.364], [0.202, 7.148, 14.472], [2.159, 2.053, 24.16], [5.79, 0.391, 19.326], [8.701, 3.801, 24.537], [8.661, 2.058, 22.572], [7.282, 0.352, 20.703], [9.705, 2.091, 19.041], [3.414, 2.06, 22.576], [0.085, 3.615, 17.0], [10.072, 3.802, 23.065], [3.068, 2.138, 20.486], [2.202, 5.141, 14.164], [0.428, 3.863, 19.145], [8.325, 2.094, 20.438], [5.937, 9.051, 22.773], [1.618, 5.621, 18.837], [9.762, 3.882, 20.888], [3.413, 9.05, 22.579], [3.45, 3.802, 24.534], [8.659, 5.551, 22.58], [2.158, 5.551, 24.165], [2.964, 9.098, 20.518], [1.483, 9.008, 19.075], [8.372, 9.029, 20.427], [2.158, 9.051, 24.163], [0.556, 0.448, 19.075], [8.701, 0.305, 24.527], [8.699, 7.302, 24.538], [7.407, 9.051, 24.161], [9.779, 0.139, 20.815], [10.075, 0.303, 23.06], [6.259, 3.801, 24.586], [3.409, 5.551, 22.578], [7.409, 2.053, 24.157], [3.449, 7.301, 24.533], [4.825, 0.303, 23.062], [6.262, 0.304, 24.586], [1.009, 3.801, 24.592], [3.033, 5.556, 20.451], [7.407, 5.551, 24.163], [9.58, 5.628, 18.877], [5.633, 3.801, 19.025], [1.012, 0.303, 24.586], [1.009, 7.304, 24.596], [6.259, 7.303, 24.589], [2.003, 0.394, 20.637], [4.535, 0.231, 20.951], [4.361, 1.933, 18.993], [4.821, 3.802, 23.061], [8.661, 9.048, 22.578], [4.339, 5.67, 18.922], [1.964, 7.278, 20.805], [0.687, 2.054, 22.773], [4.822, 7.3, 23.062], [6.888, 2.067, 18.807], [5.705, 7.27, 19.377], [6.782, 9.024, 19.062], [1.726, 2.204, 18.868], [8.573, 5.659, 14.074], [1.217, 3.432, 12.677], [9.513, 2.887, 15.886], [0.813, 0.366, 17.161], [1.716, 9.959, 14.329], [4.139, 5.717, 16.332], [9.417, 8.572, 18.723], [4.487, 3.829, 20.833], [3.77, 1.901, 14.471], [6.3, 1.993, 15.998], [10.332, 2.569, 14.448], [4.214, 9.142, 18.867], [10.127, 10.141, 15.33], [7.895, 7.071, 17.04], [2.813, 1.599, 16.735], [0.375, 5.69, 12.217], [5.07, 3.655, 17.124], [8.764, 1.45, 16.294], [1.712, 6.648, 13.745]]}, "structure_after_r2SCAN": {"cell_angstrom": [10.5, 10.5, 30.0], "elements": "Si Si O O Si O O Si O Si Si Si O O O O Si Si O O O O Si O O O O O Si O Si O O O O O Si O Si O Si O O O O O O O O O Si O Si Si Si Si O Si O O O O O Si Si O O O O O O Si O Hf O Hf O O O O O O O O O Hf O Hf Hf O O O O O O Hf Hf O Hf Hf O O O O O O Hf Hf O Hf Hf Hf O O Hf O Hf O O Hf O Hf O O Hf Hf O Hf O O O O O O Hf O O O O Hf O Hf O O O Sr V O O Sr O O O Sr O O Sr Sr Sr O O O V", "tags": "0110000100011010001011010101101001010110101110000001011100011110110101012221211111212112122112121111211222211121222122222222121122211122112211111111111111111111111", "positions_angstrom": [[4.136, 7.156, 6.603], [2.463, 9.528, 14.611], [7.496, 2.732, 11.464], [8.192, 3.64, 8.922], [0.783, 10.255, 6.255], [3.46, 0.611, 9.288], [5.888, 6.121, 8.822], [2.774, 6.596, 10.93], [10.328, 5.417, 8.2], [1.398, 2.364, 6.749], [1.23, 7.497, 6.175], [6.817, 5.034, 14.487], [8.05, 8.419, 14.942], [1.045, 3.868, 6.325], [2.549, 2.833, 10.303], [9.166, 0.664, 9.121], [3.33, 0.616, 7.68], [4.938, 7.411, 9.219], [2.468, 7.858, 14.582], [4.761, 0.127, 7.141], [5.47, 1.744, 13.133], [2.24, 7.362, 12.214], [5.347, 4.935, 7.8], [3.261, 0.889, 11.897], [4.253, 4.158, 8.709], [4.434, 8.043, 17.12], [7.31, 9.97, 7.356], [7.356, 3.762, 15.35], [3.644, 9.448, 17.281], [4.71, 5.647, 6.484], [8.51, 3.577, 10.506], [0.608, 2.029, 8.13], [0.932, 1.259, 5.62], [1.046, 0.755, 10.401], [3.703, 7.352, 8.162], [3.269, 5.062, 11.176], [5.804, 9.42, 7.425], [5.056, 3.199, 11.0], [8.721, 7.344, 14.001], [8.168, 1.87, 6.975], [10.438, 1.569, 9.544], [9.794, 10.191, 6.852], [2.418, 9.697, 16.253], [3.904, 10.224, 14.125], [1.601, 6.452, 9.849], [0.265, 6.257, 5.731], [1.03, 7.616, 7.804], [5.348, 8.243, 6.357], [2.071, 10.156, 7.274], [5.714, 8.797, 8.928], [7.937, 3.423, 7.348], [9.962, 2.782, 10.55], [8.584, 0.428, 7.599], [2.603, 1.208, 10.5], [3.815, 3.86, 10.248], [9.416, 6.428, 11.46], [6.418, 3.913, 7.171], [10.377, 4.962, 6.638], [2.784, 7.264, 5.747], [4.187, 7.368, 10.62], [4.428, 0.362, 17.246], [8.629, 7.52, 12.364], [6.193, 4.331, 13.13], [0.256, 6.779, 8.969], [3.893, 1.189, 13.385], [5.805, 5.942, 15.279], [2.973, 2.084, 7.051], [9.651, 7.238, 10.025], [0.846, 8.879, 5.404], [8.587, 5.079, 11.062], [8.918, 4.305, 6.393], [6.07, 2.994, 12.24], [2.258, 0.575, 24.533], [8.878, 7.573, 23.069], [4.744, 2.324, 22.769], [7.188, 5.786, 20.43], [4.742, 5.823, 22.776], [3.329, 7.628, 20.899], [6.093, 7.508, 20.749], [6.088, 4.073, 20.533], [5.788, 5.928, 18.763], [0.783, 4.153, 20.707], [-0.507, 9.322, 22.777], [8.616, 7.569, 20.966], [-0.509, 5.824, 22.783], [-0.656, 7.547, 19.384], [-0.161, 7.4, 14.377], [0.965, 2.324, 24.161], [4.687, 0.656, 19.4], [7.507, 4.072, 24.538], [7.467, 2.329, 22.574], [6.145, 0.631, 20.769], [8.652, 2.365, 18.99], [2.22, 2.33, 22.577], [-0.789, 3.857, 16.978], [8.878, 4.073, 23.066], [1.946, 2.435, 20.502], [1.83, 5.341, 14.287], [-0.646, 4.149, 19.165], [7.267, 2.335, 20.422], [4.743, 9.322, 22.774], [0.532, 5.901, 18.865], [8.614, 4.133, 20.872], [2.219, 9.321, 22.581], [2.256, 4.073, 24.536], [7.465, 5.822, 22.581], [0.964, 5.822, 24.166], [1.831, 9.356, 20.511], [0.365, 9.27, 19.066], [7.262, 9.314, 20.432], [0.964, 9.322, 24.164], [-0.47, 0.754, 18.993], [7.507, 0.576, 24.528], [7.505, 7.573, 24.539], [6.213, 9.322, 24.162], [8.64, 0.436, 20.763], [8.881, 0.574, 23.061], [5.065, 4.072, 24.587], [2.215, 5.822, 22.579], [6.215, 2.324, 24.158], [2.255, 7.572, 24.534], [3.631, 0.574, 23.063], [5.068, 0.575, 24.587], [-0.185, 4.072, 24.593], [1.93, 5.84, 20.444], [6.213, 5.822, 24.164], [8.5, 5.885, 18.864], [4.554, 4.085, 19.071], [-0.182, 0.574, 24.587], [-0.185, 7.575, 24.597], [5.065, 7.574, 24.59], [0.875, 0.681, 20.584], [3.369, 0.478, 20.943], [3.314, 2.255, 19.045], [3.627, 4.073, 23.062], [7.467, 9.319, 22.579], [3.281, 5.888, 18.894], [0.821, 7.552, 20.825], [-0.507, 2.325, 22.774], [3.628, 7.571, 23.063], [5.86, 2.276, 18.812], [4.619, 7.532, 19.364], [5.675, 9.322, 19.084], [0.692, 2.533, 18.85], [8.212, 5.817, 14.193], [1.132, 3.35, 12.962], [8.912, 2.934, 15.813], [0.074, 0.674, 17.127], [1.215, 10.191, 13.939], [3.575, 5.922, 16.19], [8.306, 8.836, 18.712], [3.347, 4.124, 20.848], [3.059, 2.292, 14.193], [5.733, 2.172, 16.327], [9.965, 2.569, 14.526], [3.108, 9.353, 18.837], [9.682, 10.332, 15.165], [6.98, 7.498, 16.993], [2.072, 2.016, 16.823], [0.2, 5.877, 12.28], [4.183, 3.831, 17.104], [8.14, 1.513, 16.24], [1.342, 6.786, 13.662]]}, "run_times": ["melt and quench of 2 cells with the learned potential PET-MAD, 64 runs (163 atoms): 2,560 to 5,248 s each on 4 vCPUs (AMD EPYC, Intel Xeon).", "r²SCAN relaxation, 128 runs (163 atoms): 107 to 1,574 s each on 16 vCPUs (AMD EPYC, Intel Xeon).", "HSE06 single point, 4 runs (163 atoms): 439 to 1,027 s each on 16 vCPUs (AMD EPYC, Intel Xeon)."]}